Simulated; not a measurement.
{"formula": "LaAg4Zn", "space_group": "F-43m", "property": "electric field gradients and quadrupole couplings", "method": {"name": "r²SCAN", "program": "dft", "known_error": "In our tests on 74 crystals, 83 quadrupole couplings of various elements lay typically 10% from the measured ones, and within 25% four times in five, though small ones can be far off."}, "notes": ["The gradients are for atoms at rest. Vzz is the tensor's principal value of largest size."], "values": {"sites": {"La": {"Vzz_1e21_V_per_m2": 0.0}, "Ag": {"Vzz_1e21_V_per_m2": -9.56, "asymmetry": 0.0, "Vzz_axis": "along ⟨111⟩"}, "Zn": {"Vzz_1e21_V_per_m2": 0.0}}}, "structure": {"cell": {"a": 7.887}, "sites": [["La", "4a", 0, 0, 0], ["Ag", "16e", 0.624, 0.624, 0.624], ["Zn", "4c", 0.25, 0.25, 0.25]], "relaxed_in": "r²SCAN", "starting_structure": "a calculated one from the Alexandria database"}, "ground_state": {"method": "r²SCAN", "program": "dft", "energy_above_hull_meV_per_atom": 81, "magnetic_order": "none"}, "notes_on_the_results": {"notes": ["Among the atoms of Ag, Vzz lies along 4 different directions.", "By Löwdin's projections, Ag's d orbitals hold 9.82 electrons, and dxy + dx²−y² − (dxz + dyz)/2 − dz² is −0.01, with z along the axis of Vzz. These counts move charge from anions to cations, so they compare only between sites with like neighbours, and to about 0.03 electron. A positive imbalance makes Vzz more positive, but uneven p orbitals, which aren't counted, often outweigh it."]}, "run_times": {"this_property": ["r²SCAN single point with electric field gradients, 2 runs (6 atoms): 18 s (12×12×12 k-mesh) and 27 s (15×15×15 k-mesh) on 4 vCPUs (AMD EPYC).", "r²SCAN single point (6 atoms, 9×9×9 k-mesh): 12 s on 4 vCPUs (AMD EPYC).", "Together these used 3.8 vCPU-minutes."]}}